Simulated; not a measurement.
{"formula": "EuMg3Ge3", "space_group": "Cmcm", "property": "electric field gradients and quadrupole couplings", "method": {"name": "r²SCAN", "program": "dft", "known_error": "In our tests on 74 crystals, none a known magnet or with a U, 83 quadrupole couplings lay typically 10% from the measured ones, but small ones can be far off, and in four salts with nearly degenerate d orbitals Fe's Mössbauer splittings were mostly 1.6 to 3 times too large."}, "notes": ["The gradients are for atoms at rest. Vzz is the tensor's principal value of largest size. A coupling is the size of eQVzz/h, for the isotope's tabulated quadrupole moment Q (Stone, IAEA, INDC(NDS)-0833, 2021). A site's number counts its element's sites in the structure's order.", "Spin–orbit coupling is left out, which can move the gradients at and beside Eu. In our tests it moved some heavy elements' by next to nothing, and Bi's in Bi₂Se₃ by over half.", "We haven't compared a gradient at Eu with measurement, so the known error doesn't cover it.", "The gradients are those of the magnetic state, whose order, uneven filling of the orbitals or slight distortion can give a site a gradient or an asymmetry that the structure's symmetry forbids. Where it makes a site's atoms differ, the largest is given. An NQR line leaves out the hyperfine field of that order, which would split it.", "The remaining notes are on the crystal's structure and ground state.", "r²SCAN puts Eu's filled 4f levels too high, which narrows the gap of a compound of divalent Eu or closes it, and its volume can be 5% too small.", "r²SCAN can choose the wrong magnetic order in a metal."], "caution": "Some of these results are doubtful; see the notes after them.", "values": {"sites": {"Eu": {"Vzz_1e21_V_per_m2": -1.17, "asymmetry": 0.66, "isotope": "151Eu", "quadrupole_coupling_size_MHz": 25.7, "highest_NQR_line_MHz": 7.18}, "Mg1": {"Vzz_1e21_V_per_m2": -0.08, "asymmetry": 0.41, "Vzz_axis": "along b", "isotope": "25Mg", "quadrupole_coupling_size_MHz": 0.407, "highest_NQR_line_MHz": 0.118}, "Mg2": {"Vzz_1e21_V_per_m2": -0.09, "asymmetry": 0.39, "Vzz_axis": "along a", "isotope": "25Mg", "quadrupole_coupling_size_MHz": 0.422, "highest_NQR_line_MHz": 0.123}, "Mg3": {"Vzz_1e21_V_per_m2": -0.16, "asymmetry": 0.84, "Vzz_axis": "along b", "isotope": "25Mg", "quadrupole_coupling_size_MHz": 0.777, "highest_NQR_line_MHz": 0.211}, "Ge1": {"Vzz_1e21_V_per_m2": 1.51, "asymmetry": 0.8, "isotope": "73Ge", "quadrupole_coupling_size_MHz": 7.17, "highest_NQR_line_MHz": 1.13}, "Ge2": {"Vzz_1e21_V_per_m2": 8.64, "asymmetry": 0.17, "isotope": "73Ge", "quadrupole_coupling_size_MHz": 41.0, "highest_NQR_line_MHz": 6.81}, "Ge3": {"Vzz_1e21_V_per_m2": -10.2, "asymmetry": 0.78, "isotope": "73Ge", "quadrupole_coupling_size_MHz": 48.3, "highest_NQR_line_MHz": 7.63}}}, "structure": {"cell": {"a": 4.484, "b": 30.785, "c": 4.531}, "sites": [["Eu", "4c", 0, 0.0551, 0.25], ["Mg", "4c", 0, 0.6462, 0.25], ["Mg", "4c", 0, 0.7499, 0.25], ["Mg", "4c", 0, 0.8531, 0.25], ["Ge", "4c", 0, 0.1984, 0.25], ["Ge", "4c", 0, 0.4025, 0.25], ["Ge", "4c", 0, 0.4823, 0.25]], "relaxed_in": "r²SCAN", "starting_structure": "a calculated one from the Materials Project"}, "ground_state": {"method": "r²SCAN", "program": "dft", "energy_above_hull_meV_per_atom": 10, "magnetic_order": "antiferromagnetic"}, "notes_on_the_results": {"notes": ["At Eu, Ge1, Ge2 and Ge3, a coarser mesh of k-points may change the gradient by up to a quarter, or by 0.04 × 10²¹ V/m² where it is small.", "Where the asymmetry is near 1, Vzz's sign and axis say little."]}, "run_times": {"this_property": ["r²SCAN single point with electric field gradients, 2 runs (14 atoms, spin-polarised): 2.4 min (432 k-points) and 2.8 min (630 k-points) on 16 vCPUs (AMD EPYC)."]}}